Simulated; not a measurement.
{"formula": "MgMn4P2", "space_group": "Cmmm", "property": "optical response and colour of a metal", "method": {"name": "r²SCAN", "program": "dft", "known_error": "In our tests on 21 metals, its reflectance near 633 nm missed the measured one by 4 percentage points in the median, but by 19 to 28 in copper, TiN and AuAl₂, and in an earlier test by 38 in VN."}, "notes": ["The spectrum is that of independent particles, without local fields or spin–orbit coupling. The free electrons' damping isn't calculated, but taken as 0.1 eV. The transitions between bands are smeared by 0.1 eV, and their lifetimes, which would smooth peaks and dips, are left out.", "A reflectance is a flat surface's at normal incidence, and the colour is that of its mirror reflection in daylight. They and ε are means over polarisations. The film is free-standing and has that mean ε, and the sunlight is AM1.5G. The sphere is far smaller than the wavelength, and a value for a range is a mean over photon energy. The dip is the lowest clear local minimum from 390 to 750 nm, and its place is only rough.", "These are the figures of the magnetic order that is given, and can change much with that order. The plasma energy and colour can be far off if the moments are false.", "The lowest plasmon is taken as the first energy at which ε₁ rises through zero with an ε₂ under 2, or under 5 if that zero is sharp. The strongest peak of energy loss can lie far higher. Over 8 eV ε₁ often grazes zero, so the plasmon can be many eV wide, and another zero could have counted. Its energy hasn't been tested against measurement.", "The remaining notes are on the crystal's structure and ground state.", "r²SCAN can give a metal moments that are too large, or that the real one lacks, and can choose the wrong order.", "r²SCAN's large moments on Mn made several metals' volumes over 5% too large in our tests."], "values": {"unscreened_plasma_energy_of_free_electrons_eV": 2.1, "least_unscreened_plasma_energy_over_polarisations_eV": 0.69, "polarisation_of_plasmon_and_onset": "along a", "lowest_plasmon_eV": 18.12, "interband_onset_eV": null, "reflectance_percent": {"450 nm": 43, "550 nm": 46, "633 nm": 50, "650 nm": 49}, "permittivity_at_633_nm": {"ε1": 6.2, "ε2": 20}, "dip_in_reflectance": {"wavelength_nm": 510, "reflectance_percent": 39}, "interband_ε2": {"0.5 eV": 21, "0.75 eV": 37, "1 eV": 23, "1.25 eV": 26, "1.5 eV": 22, "2 eV": 20, "3 eV": 15, "5 eV": 9.6}, "colour_CIELAB": {"L*": 73, "a*": 6, "b*": 4, "C*": 7}, "sunlight_absorbed_by_an_opaque_piece_percent": 50, "daylight_through_a_10_nm_film_percent": 30, "width_of_hyperbolic_range_eV": 0.0, "absorption_of_a_small_sphere_in_water_um2_per_um3": {"400 to 700 nm": 13, "700 to 1350 nm": 4.9}, "mean_interband_ε2_from_800_to_2500_nm": 27}, "structure": {"cell": {"a": 4.024, "b": 12.859, "c": 4.029}, "sites": [["Mg", "2a", 0, 0, 0], ["Mn", "4i", 0, 0.3162, 0], ["Mn", "4j", 0, 0.1829, 0.5], ["P", "4j", 0, 0.4128, 0.5]], "relaxed_in": "r²SCAN", "starting_structure": "a guess, made by putting other elements into a known structure and scaling its cell"}, "ground_state": {"method": "r²SCAN", "program": "dft", "energy_above_hull_meV_per_atom": 175, "magnetic_order": "antiferromagnetic"}, "notes_on_the_results": {"notes": ["The free electrons' plasma energy is 2.10 eV (2.8 along a, 0.7 along b and 2.3 along c). The plasmon is given for light polarised along a, where the crystal conducts best. That polarisation's ε₁ first rises through zero at 0.40 eV, but with an ε₂ of 32 that is too damped to count as a plasmon. The lowest zero that is sharp, or has little loss, is the plasmon at 18.12 eV.", "Up to 8 eV, the mean ε₂ of the transitions between bands has local peaks of 38 at 0.7 eV and 15 at 3.0 eV. For light polarised along a, the ε₂ of the transitions between bands is already over 1 at 0.3 eV, the lowest energy that is looked at, so no onset is given. A clear window, in which it stays under 1 just above the plasmon, is looked for only where the plasmon lies under 5 eV.", "At 633 nm, depending on the polarisation, it reflects 46% along a, 52% along b and 51% along c, a contrast of 6 points.", "Between 0.5 and 5 eV, a small sphere of it in water absorbs with its most prominent peak at 2.32 eV, where its cross-section for each volume is 16 μm² per μm³ and ε is 1.6 + 12i for the polarisation that absorbs most. By 5 eV that cross-section has risen further, to 54. The sphere's plasmon needs ε₁ near −3.5 and a small ε₂.", "From 4.05 eV to 4.67 eV, ε₁ is negative for one polarisation and positive for another, and that is the widest of several such stretches. But to count as hyperbolic it has to be larger in size than ε₂ in both, and no such range is 0.05 eV wide. Within that stretch it comes nearest at 4.52 eV, where ε is −0.99 + 11i along a, −2.0 + 13i along b and 1.7 + 11i along c."]}, "run_times": {"this_property": ["r²SCAN single point with independent-particle optics (7 atoms, 864 k-points, 432-point k-mesh for the optics, 94 bands, k·p interpolation between the k-points, spin-polarised): 64 s on 16 vCPUs (AMD EPYC)."]}}